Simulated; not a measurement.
{"formula": "Li2U4W4O25", "space_group": "C2/c", "property": "refractive index and optical absorption", "method": {"name": "r²SCAN by independent particles, moved to HSE06's gap, without excitons, local fields, phonons or spin–orbit coupling", "program": "dft", "known_error": "In our tests on 54 crystals with direct gaps over 1.2 eV, it missed the refractive index measured below the gap by 3% on average, while Abbe numbers were about a quarter too high, and absorption near the edge was often only half the measured."}, "notes": ["The onsets share the error of HSE06's gap.", "Coordinates of k are in the reciprocal axes of the conventional cell.", "The remaining notes are on the crystal's structure and ground state.", "Where empty 5f levels set the gap, that in r²SCAN can be far narrower than a hybrid functional's, and we haven't tested it against measurement.", "With spin–orbit coupling a gap in r²SCAN is usually too narrow, so it needn't be nearer the real one than the gap without."], "caution": "Some of these results are doubtful; see the notes after them.", "values": {"refractive_index_at_long_wavelengths": 2.07, "electronic_permittivity": 4.28, "refractive_index_at_589_nm": 2.13, "refractive_index_at_589_nm_by_polarisation": {"at 14° from c": 2.1, "at 23° from a": 2.13, "along b": 2.17}, "birefringence_at_long_wavelengths": 0.067, "birefringence_at_589_nm": 0.075, "abbe_number": 23, "onset_of_direct_absorption_at_1_per_μm_eV": 4.0, "onset_above_band_gap_eV": 0.12, "onset_of_direct_absorption_at_10_per_μm_eV": 4.33, "direct_absorption_at_589_nm_per_μm": 0, "efficiency_of_an_ideal_solar_cell_0.5_μm_thick_by_direct_absorption_percent": 0.0}, "structure": {"cell": {"a": 14.016, "b": 6.353, "c": 22.274, "beta": 98.95}, "sites": [["Li", "8f", 0.108, 0.461, 0.446], ["U", "4a", 0, 0, 0], ["U", "4e", 0, 0.0458, 0.25], ["U", "8f", 0.2072, 0.0458, 0.6556], ["W", "8f", 0.0807, 0.5033, 0.1873], ["W", "8f", 0.2203, 0.0063, 0.9125], ["O", "4e", 0, 0.4379, 0.25], ["O", "8f", 0.0095, 0.4824, 0.8739], ["O", "8f", 0.0151, 0.2724, 0.4822], ["O", "8f", 0.0875, 0.2103, 0.7124], ["O", "8f", 0.0912, 0.0407, 0.3168], ["O", "8f", 0.1074, 0.2105, 0.1906], ["O", "8f", 0.1128, 0.0461, 0.5867], ["O", "8f", 0.1131, 0.0747, 0.9443], ["O", "8f", 0.189, 0.4282, 0.6509], ["O", "8f", 0.1924, 0.4814, 0.0241], ["O", "8f", 0.1985, 0.2834, 0.4024], ["O", "8f", 0.2042, 0.4608, 0.275], ["O", "8f", 0.23, 0.2679, 0.8752]], "relaxed_in": "r²SCAN", "starting_structure": "a measured one from the Crystallography Open Database"}, "ground_state": {"method": "r²SCAN", "program": "dft", "energy_above_hull_meV_per_atom": 0, "magnetic_order": "none"}, "notes_on_the_results": {"notes": ["Every transition is moved up by 1.53 eV, which makes the least direct gap 3.95 eV, as in HSE06. The band gap in HSE06 is 3.88 eV, and without phonons nothing is absorbed between the two.", "The transition across r²SCAN's least direct gap, at a point near k = (1, 0.37, 0), is forbidden or nearly so: its Kane energy 2|p|²/m is under 0.01 eV. The first transition at that point whose mean Kane energy is 1 eV or more lies 2.32 eV higher.", "Some polarisation reaches 1 per μm at 3.96 eV, and at 4.20 eV all of them do, a spread of 0.24 eV. The first polarisation lies along b and the last at 46° from c, 90° apart.", "Up to 11 eV, the mean ε₂, smoothed by 0.1 eV, has peaks of 3.8 at 5.0 eV, 5.1 at 7.7 eV and 4.4 at 10.5 eV.", "With an empty 5f shell, the real absorption can begin far under HSE06's gap. UO₃'s begins about 1 eV under it (Wei et al., Chem. Sci. 16, 6744, 2025), and uranyl salts absorb from 2.5 eV (Skrodzki et al., Sci. Rep. 8, 11629, 2018), though our HSE06 gives UO₂F₂ a gap of 5.0 eV. If p, d or f levels of uranium and W form a band edge, spin–orbit coupling mixes them, which can brighten a weak or forbidden transition, though not one that parity forbids, and can shrink the spread between polarisations. r²SCAN misplaces the f levels of uranium, so the transitions from or to them are unreliable.", "Spin–orbit coupling, which is left out, narrows the band gap by 0.37 eV, and may move the onsets by as much.", "A uranyl group also absorbs light from about 2.5 eV (Skrodzki et al., 2018, Sci. Rep. 8, 11629), by an excitation within the group, which a band gap leaves out.", "The remaining notes are on the crystal's structure and ground state.", "The ground state's band edges weren't searched for again with spin–orbit coupling, so its gap with that may be too wide."]}, "run_times": {"this_property": ["HSE06 single point with band energies (70 atoms, 9 k-points, bands at 6 k-points): 10 min on 32 vCPUs (AMD EPYC).", "r²SCAN single point with independent-particle optics (70 atoms, 25 k-points, 612 bands, k·p interpolation between the k-points): 4.6 min on 16 vCPUs (Intel Xeon).", "r²SCAN single point with independent-particle optics (70 atoms, 25 k-points, 1 k-point for the optics, 234 empty bands): 2.2 min on 16 vCPUs (Intel Xeon).", "Together these used 7.2 vCPU-hours."]}}